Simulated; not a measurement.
{"formula": "Sr2InNbO6", "space_group": "P2_1/c", "property": "permittivity and refractive index", "units": {}, "notes": ["The starting structure is a measured one from the Crystallography Open Database, with 20 atoms in the primitive cell.", "A method without structure_from relaxed the crystal itself. Its time sums all of its runs on this crystal, with any search of magnetic orders. A method with structure_from starts from that ground state, whose runs its time leaves out, and so does one with relaxed_again_from, which then relaxes the crystal by its own method. Runs on elements and free atoms, which many crystals share, are mostly left out too. Machines differ, so like runs' times can differ severalfold. K-points are counted before symmetry."], "notes_on_several_methods": [{"methods": ["B3LYP", "HSE06", "HSE06+D3", "HSEsol", "PBE0", "r²SCAN0", "r²SCANh"], "note": "The force constants come from a coarser k-mesh than usual, and are corrected by the change that r²SCAN shows between the two."}, {"methods": ["B3LYP", "HSE06", "HSE06+D3", "HSEsol", "PBE0", "r²SCAN0", "r²SCANh"], "note": "Those differ slightly, which adds to the error of any difference between the runs, and can by itself fail a check."}], "caution": "Some of these results are doubtful; see the notes after them.", "calculated": {"the local density approximation": [{"method": "LDA", "program": "our DFT code", "structure_from": "LDA", "calculation": "the dielectric response", "qualified_as": {"refractive index": "of the electrons alone, at long wavelengths", "birefringence": "of the electrons alone, at long wavelengths; in size"}, "caution": "Some of these results are doubtful; see the notes after them.", "values": {"static permittivity": 23.8, "electronic permittivity": 4.73, "refractive index": 2.18, "birefringence": 0.0119}, "details": {"static permittivity": "a mean over directions, with 21.9 along a, 24.3 across it in the plane of a and b, and 25.2 normal to that of the calculated P2_1/c cell", "electronic permittivity": "a mean over directions, with 4.74 along a, 4.74 across it in the plane of a and b, and 4.71 normal to that of the calculated P2_1/c cell", "refractive index": "a mean over directions, with 2.18 along a, 2.18 across it in the plane of a and b, and 2.17 normal to that of the calculated P2_1/c cell"}, "vCPU_hours": 0.17, "longest_run": "Our DFT code, LDA DFPT Γ-point phonons, permittivity and Born charges with their ground state (20 atoms, 36 k-points, further k-points of its own for the field's response): 38 s on 16 vCPUs (Intel Xeon)"}], "GGAs": [{"method": "BLYP", "program": "our DFT code", "structure_from": "BLYP", "calculation": "the dielectric response", "qualified_as": {"refractive index": "of the electrons alone, at long wavelengths", "birefringence": "of the electrons alone, at long wavelengths; in size"}, "caution": "Some of these results are doubtful; see the notes after them.", "values": {"static permittivity": 31.6, "electronic permittivity": 4.71, "refractive index": 2.17, "birefringence": 0.0101}, "details": {"static permittivity": "a mean over directions, with 28.7 along a, 32.1 across it in the plane of a and b, and 34 normal to that of the calculated P2_1/c cell", "electronic permittivity": "a mean over directions, with 4.72 along a, 4.72 across it in the plane of a and b, and 4.69 normal to that of the calculated P2_1/c cell"}, "vCPU_hours": 0.16, "longest_run": "Our DFT code, BLYP DFPT Γ-point phonons, permittivity and Born charges with their ground state (20 atoms, 36 k-points, further k-points of its own for the field's response): 36 s on 16 vCPUs (AMD EPYC)"}, {"method": "PBE", "program": "our DFT code", "structure_from": "PBE", "calculation": "the dielectric response", "qualified_as": {"refractive index": "of the electrons alone, at long wavelengths", "birefringence": "of the electrons alone, at long wavelengths; in size"}, "values": {"static permittivity": 29.4, "electronic permittivity": 4.74, "refractive index": 2.18, "birefringence": 0.0103}, "details": {"static permittivity": "a mean over directions, with 26.7 along a, 30.2 across it in the plane of a and b, and 31.2 normal to that of the calculated P2_1/c cell", "electronic permittivity": "a mean over directions, with 4.75 along a, 4.75 across it in the plane of a and b, and 4.72 normal to that of the calculated P2_1/c cell", "refractive index": "a mean over directions, with 2.18 along a, 2.18 across it in the plane of a and b, and 2.17 normal to that of the calculated P2_1/c cell"}, "vCPU_hours": 0.62, "longest_run": "Our DFT code, PBE DFPT Γ-point phonons, permittivity and Born charges with their ground state (20 atoms, 36 k-points, 144-point k-mesh for the field's response in a reduced basis): 2.3 min on 16 vCPUs (AMD EPYC)"}, {"method": "PBEsol", "program": "our DFT code", "structure_from": "PBEsol", "calculation": "the dielectric response", "qualified_as": {"refractive index": "of the electrons alone, at long wavelengths", "birefringence": "of the electrons alone, at long wavelengths; in size"}, "caution": "Some of these results are doubtful; see the notes after them.", "values": {"static permittivity": 26.1, "electronic permittivity": 4.76, "refractive index": 2.18, "birefringence": 0.011}, "details": {"static permittivity": "a mean over directions, with 23.9 along a, 26.7 across it in the plane of a and b, and 27.6 normal to that of the calculated P2_1/c cell", "electronic permittivity": "a mean over directions, with 4.77 along a, 4.77 across it in the plane of a and b, and 4.74 normal to that of the calculated P2_1/c cell"}, "vCPU_hours": 0.19, "longest_run": "Our DFT code, PBEsol DFPT Γ-point phonons, permittivity and Born charges with their ground state (20 atoms, 36 k-points, further k-points of its own for the field's response): 42 s on 16 vCPUs (Intel Xeon)"}, {"method": "revPBE", "program": "our DFT code", "structure_from": "revPBE", "calculation": "the dielectric response", "qualified_as": {"refractive index": "of the electrons alone, at long wavelengths", "birefringence": "of the electrons alone, at long wavelengths; in size"}, "caution": "Some of these results are doubtful; see the notes after them.", "values": {"static permittivity": 32.7, "electronic permittivity": 4.74, "refractive index": 2.18, "birefringence": 0.00965}, "details": {"static permittivity": "a mean over directions, with 29.5 along a, 33.7 across it in the plane of a and b, and 34.9 normal to that of the calculated P2_1/c cell", "electronic permittivity": "a mean over directions, with 4.75 along a, 4.74 across it in the plane of a and b, and 4.72 normal to that of the calculated P2_1/c cell", "refractive index": "a mean over directions, with 2.18 along a, 2.18 across it in the plane of a and b, and 2.17 normal to that of the calculated P2_1/c cell"}, "vCPU_hours": 0.13, "longest_run": "Our DFT code, revPBE DFPT Γ-point phonons, permittivity and Born charges with their ground state (20 atoms, 36 k-points, further k-points of its own for the field's response): 30 s on 16 vCPUs (AMD EPYC)"}, {"method": "RPBE", "program": "our DFT code", "structure_from": "RPBE", "calculation": "the dielectric response", "qualified_as": {"refractive index": "of the electrons alone, at long wavelengths", "birefringence": "of the electrons alone, at long wavelengths; in size"}, "caution": "Some of these results are doubtful; see the notes after them.", "values": {"static permittivity": 34.1, "electronic permittivity": 4.74, "refractive index": 2.18, "birefringence": 0.00942}, "details": {"static permittivity": "a mean over directions, with 30.7 along a, 35.3 across it in the plane of a and b, and 36.4 normal to that of the calculated P2_1/c cell", "electronic permittivity": "a mean over directions, with 4.75 along a, 4.74 across it in the plane of a and b, and 4.72 normal to that of the calculated P2_1/c cell", "refractive index": "a mean over directions, with 2.18 along a, 2.18 across it in the plane of a and b, and 2.17 normal to that of the calculated P2_1/c cell"}, "vCPU_hours": 0.13, "longest_run": "Our DFT code, RPBE DFPT Γ-point phonons, permittivity and Born charges with their ground state (20 atoms, 36 k-points, further k-points of its own for the field's response): 29 s on 16 vCPUs (AMD EPYC)"}], "GGAs with dispersion forces": [{"method": "PBE+D3", "program": "our DFT code", "structure_from": "PBE+D3", "calculation": "the dielectric response", "qualified_as": {"refractive index": "of the electrons alone, at long wavelengths", "birefringence": "of the electrons alone, at long wavelengths; in size"}, "values": {"static permittivity": 26.6, "electronic permittivity": 4.72, "refractive index": 2.17, "birefringence": 0.0109}, "details": {"static permittivity": "a mean over directions, with 24.2 along a, 27.5 across it in the plane of a and b, and 28 normal to that of the calculated P2_1/c cell", "electronic permittivity": "a mean over directions, with 4.73 along a, 4.72 across it in the plane of a and b, and 4.7 normal to that of the calculated P2_1/c cell", "refractive index": "a mean over directions, with 2.18 along a, 2.17 across it in the plane of a and b, and 2.17 normal to that of the calculated P2_1/c cell"}, "vCPU_hours": 1.1, "longest_run": "Our DFT code, PBE+D3 DFPT Γ-point phonons, permittivity and Born charges with their ground state (20 atoms, 36 k-points, 144-point k-mesh for the field's response in a reduced basis): 4.0 min on 16 vCPUs (Intel Xeon)"}, {"method": "revPBE+D3", "program": "our DFT code", "structure_from": "revPBE+D3", "calculation": "the dielectric response", "qualified_as": {"refractive index": "of the electrons alone, at long wavelengths", "birefringence": "of the electrons alone, at long wavelengths; in size"}, "values": {"static permittivity": 26.6, "electronic permittivity": 4.69, "refractive index": 2.17, "birefringence": 0.0108}, "details": {"static permittivity": "a mean over directions, with 24.2 along a, 27.7 across it in the plane of a and b, and 27.9 normal to that of the calculated P2_1/c cell", "electronic permittivity": "a mean over directions, with 4.7 along a, 4.69 across it in the plane of a and b, and 4.67 normal to that of the calculated P2_1/c cell", "refractive index": "a mean over directions, with 2.17 along a, 2.17 across it in the plane of a and b, and 2.16 normal to that of the calculated P2_1/c cell"}, "vCPU_hours": 0.25, "longest_run": "Our DFT code, revPBE+D3 DFPT Γ-point phonons, permittivity and Born charges with their ground state (20 atoms, 36 k-points, further k-points of its own for the field's response): 56 s on 16 vCPUs (Intel Xeon)"}], "meta-GGAs": [{"method": "r²SCAN", "program": "our DFT code", "structure_from": "r²SCAN", "calculation": "the dielectric response", "qualified_as": {"refractive index": "of the electrons alone, at long wavelengths", "birefringence": "of the electrons alone, at long wavelengths; in size"}, "values": {"static permittivity": 24.8, "electronic permittivity": 4.33, "refractive index": 2.08, "birefringence": 0.00902}, "details": {"static permittivity": "a mean over directions, with 22.6 along a, 26.1 across it in the plane of a and b, and 25.8 normal to that of the calculated P2_1/c cell", "electronic permittivity": "a mean over directions, with 4.34 along a, 4.32 across it in the plane of a and b, and 4.31 normal to that of the calculated P2_1/c cell"}, "vCPU_hours": 0.49, "longest_run": "Our DFT code, r²SCAN DFPT Γ-point phonons, permittivity and Born charges with their ground state (20 atoms, 36 k-points, further k-points of its own for the field's response): 1.8 min on 16 vCPUs (Intel Xeon)"}, {"method": "r²SCAN", "program": "VASP 6.6.1", "structure_from": "r²SCAN", "calculation": "the dielectric response", "qualified_as": {"refractive index": "of the electrons alone, at long wavelengths", "birefringence": "of the electrons alone, at long wavelengths; in size"}, "notes": ["VASP calculated the response to a field from finite fields, and the vibrations at Γ from displacements in r²SCAN, for the crystal as our DFT code relaxed it."], "values": {"static permittivity": 24.7, "electronic permittivity": 4.31, "refractive index": 2.08, "birefringence": 0.00898}, "details": {"static permittivity": "a mean over directions, with 22.5 along a, 26.1 across it in the plane of a and b, and 25.6 normal to that of the calculated P2_1/c cell", "electronic permittivity": "a mean over directions, with 4.33 along a, 4.31 across it in the plane of a and b, and 4.3 normal to that of the calculated P2_1/c cell", "refractive index": "a mean over directions, with 2.08 along a, 2.08 across it in the plane of a and b, and 2.07 normal to that of the calculated P2_1/c cell"}}, {"method": "r²SCAN", "program": "our DFT code", "structure_from": "r²SCAN+rVV10", "calculation": "the dielectric response", "qualified_as": {"refractive index": "of the electrons alone, at long wavelengths", "birefringence": "of the electrons alone, at long wavelengths; in size"}, "values": {"electronic permittivity": 4.32, "refractive index": 2.08, "birefringence": 0.00941}, "details": {"electronic permittivity": "a mean over directions, with 4.34 along a, 4.31 across it in the plane of a and b, and 4.31 normal to that of the calculated P2_1/c cell"}, "vCPU_hours": 0.37, "longest_run": "Our DFT code, r²SCAN+rVV10 finite-difference Γ-point phonons with their ground state (20 atoms, 36 k-points): 72 s on 16 vCPUs (AMD EPYC)", "time_is_shared_with": ["r²SCAN+rVV10"]}, {"method": "r²SCAN", "program": "our DFT code", "structure_from": "r²SCAN+D4", "calculation": "the dielectric response", "qualified_as": {"refractive index": "of the electrons alone, at long wavelengths", "birefringence": "of the electrons alone, at long wavelengths; in size"}, "values": {"electronic permittivity": 4.32, "refractive index": 2.08, "birefringence": 0.0093}, "details": {"electronic permittivity": "a mean over directions, with 4.34 along a, 4.32 across it in the plane of a and b, and 4.31 normal to that of the calculated P2_1/c cell"}, "vCPU_hours": 0.36, "longest_run": "Our DFT code, r²SCAN+D4 finite-difference Γ-point phonons with their ground state (20 atoms, 36 k-points): 68 s on 16 vCPUs (AMD EPYC)", "time_is_shared_with": ["r²SCAN+D4"]}, {"method": "r²SCAN+D3", "program": "our DFT code", "structure_from": "r²SCAN+D3", "calculation": "the dielectric response", "qualified_as": {"refractive index": "of the electrons alone, at long wavelengths", "birefringence": "of the electrons alone, at long wavelengths; in size"}, "values": {"static permittivity": 23.8, "electronic permittivity": 4.32, "refractive index": 2.08, "birefringence": 0.00937}, "details": {"static permittivity": "a mean over directions, with 21.7 along a, 25 across it in the plane of a and b, and 24.6 normal to that of the calculated P2_1/c cell", "electronic permittivity": "a mean over directions, with 4.34 along a, 4.31 across it in the plane of a and b, and 4.31 normal to that of the calculated P2_1/c cell"}, "vCPU_hours": 0.14, "longest_run": "Our DFT code, r²SCAN+D3 DFPT Γ-point phonons, permittivity and Born charges with their ground state (20 atoms, 36 k-points, further k-points of its own for the field's response): 31 s on 16 vCPUs (AMD EPYC)"}, {"method": "r²SCAN+D4", "program": "our DFT code", "structure_from": "r²SCAN+D4", "calculation": "the dielectric response", "values": {"static permittivity": 24.2}, "details": {"static permittivity": "a mean over directions, with 22 along a, 25.5 across it in the plane of a and b, and 25.2 normal to that of the calculated P2_1/c cell"}, "vCPU_hours": 0.36, "longest_run": "Our DFT code, r²SCAN+D4 finite-difference Γ-point phonons with their ground state (20 atoms, 36 k-points): 68 s on 16 vCPUs (AMD EPYC)", "time_is_shared_with": ["r²SCAN"]}, {"method": "r²SCAN+rVV10", "program": "our DFT code", "structure_from": "r²SCAN+rVV10", "calculation": "the dielectric response", "values": {"static permittivity": 23.6}, "details": {"static permittivity": "a mean over directions, with 21.4 along a, 25 across it in the plane of a and b, and 24.5 normal to that of the calculated P2_1/c cell"}, "vCPU_hours": 0.37, "longest_run": "Our DFT code, r²SCAN+rVV10 finite-difference Γ-point phonons with their ground state (20 atoms, 36 k-points): 72 s on 16 vCPUs (AMD EPYC)", "time_is_shared_with": ["r²SCAN"]}], "hybrid functionals": [{"method": "B3LYP", "program": "our DFT code", "structure_from": "B3LYP", "calculation": "the dielectric response", "qualified_as": {"refractive index": "of the electrons alone, at long wavelengths", "birefringence": "of the electrons alone, at long wavelengths; in size"}, "caution": "Some of these results are doubtful; see the notes after them.", "values": {"static permittivity": 28.0, "electronic permittivity": 4.13, "refractive index": 2.03, "birefringence": 0.00799}, "details": {"static permittivity": "a mean over directions, with 25.4 along a, 29 across it in the plane of a and b, and 29.7 normal to that of the calculated P2_1/c cell", "electronic permittivity": "a mean over directions, with 4.14 along a, 4.12 across it in the plane of a and b, and 4.11 normal to that of the calculated P2_1/c cell"}, "vCPU_hours": 6.2, "longest_run": "Our DFT code, B3LYP DFPT Γ-point phonons with their ground state (20 atoms, 18 k-points): 19 min on 16 vCPUs (AMD EPYC)"}, {"method": "HSE06", "program": "our DFT code", "structure_from": "HSE06", "calculation": "the dielectric response", "qualified_as": {"refractive index": "of the electrons alone, at long wavelengths", "birefringence": "of the electrons alone, at long wavelengths; in size"}, "caution": "Some of these results are doubtful; see the notes after them.", "values": {"static permittivity": 26.1, "electronic permittivity": 4.1, "refractive index": 2.02, "birefringence": 0.00805}, "details": {"static permittivity": "a mean over directions, with 23.9 along a, 27.2 across it in the plane of a and b, and 27.3 normal to that of the calculated P2_1/c cell", "electronic permittivity": "a mean over directions, with 4.11 along a, 4.09 across it in the plane of a and b, and 4.09 normal to that of the calculated P2_1/c cell", "refractive index": "a mean over directions, with 2.03 along a, 2.02 across it in the plane of a and b, and 2.02 normal to that of the calculated P2_1/c cell"}, "vCPU_hours": 3.4, "longest_run": "Our DFT code, HSE06 DFPT Γ-point phonons with their ground state (20 atoms, 18 k-points): 6.8 min on 16 vCPUs (AMD EPYC)"}, {"method": "HSE06+D3", "program": "our DFT code", "structure_from": "HSE06+D3", "calculation": "the dielectric response", "qualified_as": {"refractive index": "of the electrons alone, at long wavelengths", "birefringence": "of the electrons alone, at long wavelengths; in size"}, "caution": "Some of these results are doubtful; see the notes after them.", "values": {"static permittivity": 23.1, "electronic permittivity": 4.09, "refractive index": 2.02, "birefringence": 0.00864}, "details": {"static permittivity": "a mean over directions, with 21.1 along a, 24.2 across it in the plane of a and b, and 24 normal to that of the calculated P2_1/c cell", "electronic permittivity": "a mean over directions, with 4.11 along a, 4.08 across it in the plane of a and b, and 4.08 normal to that of the calculated P2_1/c cell", "refractive index": "a mean over directions, with 2.03 along a, 2.02 across it in the plane of a and b, and 2.02 normal to that of the calculated P2_1/c cell"}, "vCPU_hours": 3.2, "longest_run": "Our DFT code, HSE06+D3 DFPT Γ-point phonons with their ground state (20 atoms, 18 k-points): 5.5 min on 16 vCPUs (AMD EPYC)"}, {"method": "HSEsol", "program": "our DFT code", "structure_from": "HSEsol", "calculation": "the dielectric response", "qualified_as": {"refractive index": "of the electrons alone, at long wavelengths", "birefringence": "of the electrons alone, at long wavelengths; in size"}, "caution": "Some of these results are doubtful; see the notes after them.", "values": {"static permittivity": 24.1, "electronic permittivity": 4.12, "refractive index": 2.03, "birefringence": 0.00821}, "details": {"static permittivity": "a mean over directions, with 22 along a, 25.1 across it in the plane of a and b, and 25.3 normal to that of the calculated P2_1/c cell", "electronic permittivity": "a mean over directions, with 4.14 along a, 4.12 across it in the plane of a and b, and 4.11 normal to that of the calculated P2_1/c cell"}, "vCPU_hours": 7.3, "longest_run": "Our DFT code, HSEsol DFPT Γ-point phonons with their ground state (20 atoms, 18 k-points): 19 min on 16 vCPUs (AMD EPYC)"}, {"method": "PBE0", "program": "our DFT code", "structure_from": "PBE0", "calculation": "the dielectric response", "qualified_as": {"refractive index": "of the electrons alone, at long wavelengths", "birefringence": "of the electrons alone, at long wavelengths; in size"}, "caution": "Some of these results are doubtful; see the notes after them.", "values": {"static permittivity": 25.9, "electronic permittivity": 4.08, "refractive index": 2.02, "birefringence": 0.00758}, "details": {"static permittivity": "a mean over directions, with 23.7 along a, 27.1 across it in the plane of a and b, and 27.1 normal to that of the calculated P2_1/c cell", "electronic permittivity": "a mean over directions, with 4.09 along a, 4.08 across it in the plane of a and b, and 4.07 normal to that of the calculated P2_1/c cell"}, "vCPU_hours": 6.0, "longest_run": "Our DFT code, PBE0 DFPT Γ-point phonons with their ground state (20 atoms, 18 k-points): 18 min on 16 vCPUs (AMD EPYC)"}, {"method": "r²SCAN0", "program": "our DFT code", "structure_from": "r²SCAN0", "calculation": "the dielectric response", "qualified_as": {"refractive index": "of the electrons alone, at long wavelengths", "birefringence": "of the electrons alone, at long wavelengths; in size"}, "caution": "Some of these results are doubtful; see the notes after them.", "values": {"static permittivity": 23.6, "electronic permittivity": 3.9, "refractive index": 1.98, "birefringence": 0.00615}, "details": {"static permittivity": "a mean over directions, with 21.3 along a, 25.1 across it in the plane of a and b, and 24.4 normal to that of the calculated P2_1/c cell", "electronic permittivity": "a mean over directions, with 3.91 along a, 3.9 across it in the plane of a and b, and 3.9 normal to that of the calculated P2_1/c cell", "refractive index": "a mean over directions, with 1.98 along a, 1.97 across it in the plane of a and b, and 1.97 normal to that of the calculated P2_1/c cell"}, "vCPU_hours": 8.3, "longest_run": "Our DFT code, r²SCAN0 DFPT Γ-point phonons with their ground state (20 atoms, 18 k-points): 24 min on 16 vCPUs (AMD EPYC)"}, {"method": "r²SCANh", "program": "our DFT code", "structure_from": "r²SCANh", "calculation": "the dielectric response", "qualified_as": {"refractive index": "of the electrons alone, at long wavelengths", "birefringence": "of the electrons alone, at long wavelengths; in size"}, "caution": "Some of these results are doubtful; see the notes after them.", "values": {"static permittivity": 24.3, "electronic permittivity": 4.12, "refractive index": 2.03, "birefringence": 0.00836}, "details": {"static permittivity": "a mean over directions, with 22.1 along a, 25.7 across it in the plane of a and b, and 25.2 normal to that of the calculated P2_1/c cell", "electronic permittivity": "a mean over directions, with 4.14 along a, 4.11 across it in the plane of a and b, and 4.11 normal to that of the calculated P2_1/c cell"}, "vCPU_hours": 13, "longest_run": "Our DFT code, r²SCANh DFPT Γ-point phonons with their ground state (20 atoms, 18 k-points): 45 min on 16 vCPUs (Intel Xeon)"}]}, "notes_on_the_results": {"notes_on_several_methods": [{"methods": ["LDA", "BLYP", "PBEsol", "revPBE", "RPBE"], "note": "The k-mesh may be coarse for the vibrations. It wasn't refined further, since a small error in their forces would change the static permittivity by under 4%."}, {"methods": ["B3LYP", "HSE06", "HSE06+D3", "HSEsol", "PBE0", "r²SCAN0", "r²SCANh"], "note": "The field's k-mesh was a little too coarse. So the response is corrected by two thirds of the change that r²SCAN shows from that mesh to a converged one, since HSE06's electronic permittivity changed by about that share in our tests."}]}}